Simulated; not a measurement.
{"formula": "Ba3AlGe3", "space_group": "Imm2", "property": "orbital make-up of the electronic states", "method": {"name": "r²SCAN, with Löwdin's projections of the states", "program": "our DFT code", "known_error": "In our tests on 61 crystals, our DFT code and VASP agreed within 0.05 eV on a centre and 1 point on a share nine times in ten, but another choice of orbitals often changes a share by 10 to 60% of itself, and typically moves a centre by 0.1 eV, or by 0.3 for an early metal's d and 0.7 for a metal's p."}, "notes": ["Our DFT code projects the states on free atoms' orbitals, made orthogonal by Löwdin's method, and our own script averages over energy, so counts and shares are approximate.", "A shell's centre is the mean energy of the middle 80% of its filled states, over all its element's atoms, and its marks are the means around their 10% and 90% points. Its count includes its share of the bonds, so a formally empty shell has one too.", "Energies are from the Fermi level, and states are counted down to −17 eV. A shell may have gaps between its marks, so its centre is a mean and needn't be a level. Weight in a distant band can pull a mark far out, and the centre too.", "Densities of states are of both spins, and are converged to about 5%, except beside narrow peaks and in dips. Those at the Fermi level are averaged over about 0.1 eV, so beside a steep edge they take in its tail.", "The rest of the states lies in shells that aren't named, such as most elements' outer s, or in no orbital, as between the atoms. Most metals' empty p shells aren't projected on, so their neighbours' counts and shares take in part of that weight.", "The empty d shell of Ba is projected on for the shares, and not for the counts.", "The d shell of Ba is wide enough to take in part of the neighbours' states, so its weight at the Fermi level can be too high.", "These states are calculated without spin–orbit coupling, which would split Ba 5p."], "values": {"filled_shells": {"Ba 5p": {"electrons_per_atom": 6.0, "centre_eV": -14.16, "lower_mark_eV": -14.6, "upper_mark_eV": -13.6}, "Al 3p": {"electrons_per_atom": 2.4, "centre_eV": -3.26, "lower_mark_eV": -9.8, "upper_mark_eV": -0.5}, "Ge 4s": {"electrons_per_atom": 1.5, "centre_eV": -8.51, "lower_mark_eV": -10.3, "upper_mark_eV": -4.9}, "Ge 4p": {"electrons_per_atom": 3.5, "centre_eV": -2.38, "lower_mark_eV": -6.4, "upper_mark_eV": -1.0}}, "states_at_the_fermi_level_per_eV_per_atom": 0.39, "mean_states_per_eV_per_atom_in_ranges_from_the_fermi_level": {"−1.5 to 0 eV": 0.4, "−0.3 to 0 eV": 0.3, "0 to 0.3 eV": 0.6, "0 to 1.5 eV": 0.6}, "shares_at_the_fermi_level_percent": {"Ba 5d": 57, "Ge 4p": 18, "Al 3p": 12, "Ge 4s": 4, "the rest": 8}, "states_at_the_fermi_level_per_eV_per_atom_of_its_element": {"Ba 5d": 0.52, "Al 3p": 0.33, "Ge 4s": 0.039, "Ge 4p": 0.16}}, "structure": {"cell": {"a": 4.305, "b": 5.102, "c": 19.826}, "sites": [["Ba", "2a", 0, 0, 0], ["Ba", "2a", 0, 0, 0.3661], ["Ba", "2b", 0, 0.5, 0.6757], ["Al", "2b", 0, 0.5, 0.2462], ["Ge", "2a", 0, 0, 0.5441], ["Ge", "2a", 0, 0, 0.8143], ["Ge", "2b", 0, 0.5, 0.1181]], "relaxed_in": "r²SCAN", "starting_structure": "a calculated one from the Alexandria database"}, "ground_state": {"method": "r²SCAN", "program": "our DFT code", "energy_above_hull_meV_per_atom": 13, "magnetic_order": "none"}, "notes_on_the_results": {"notes": ["Within 1.5 eV of the Fermi level the density of states, per eV and atom and averaged over about 0.1 eV, is highest (0.95) at the lower end of that range. Within 1.5 eV of the Fermi level it is lowest (0.24) at −0.70 eV."]}, "run_times": {"this_property": ["Our DFT code, r²SCAN single point with density of states, 2 runs (7 atoms, 9×9×9 k-mesh, 16×16×16 k-mesh for the density of states): 83 to 85 s each on 16 vCPUs.", "Of these, the runs added for the analysis of the shells (methods run: r²SCAN) used 22 vCPU-minutes.", "Of these, the runs added for the analysis of the Fermi level (methods run: r²SCAN) used 23 vCPU-minutes.", "A calculation may also rest on runs that weren't added for it."]}}